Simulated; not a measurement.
{"formula": "La2Sc2Ge2C", "space_group": "I4/mmm", "property": "orbital make-up of the electronic states", "method": {"name": "r²SCAN, with Löwdin's projections of the states", "program": "our DFT code", "known_error": "In our tests on 61 crystals, our DFT code and VASP agreed within 0.05 eV on a centre and 1 point on a share nine times in ten, but another choice of orbitals often changes a share by 10 to 60% of itself, and typically moves a centre by 0.1 eV, or by 0.3 for an early metal's d and 0.7 for a metal's p."}, "notes": ["Our DFT code projects the states on free atoms' orbitals, made orthogonal by Löwdin's method, and our own script averages over energy, so counts and shares are approximate.", "A shell's centre is the mean energy of the middle 80% of its filled states, over all its element's atoms, and its marks are the means around their 10% and 90% points. Its count includes its share of the bonds, so a formally empty shell has one too.", "Energies are from the Fermi level, and states are counted down to −12 eV, or −17 for La 5d, Sc 3d, Ge 4s, Ge 4p and C 2p. A shell may have gaps between its marks, so its centre is a mean and needn't be a level. Weight in a distant band can pull a mark far out, and the centre too.", "Densities of states are of both spins, and are converged to about 5%, except beside narrow peaks and in dips. Those at the Fermi level are averaged over about 0.1 eV, so beside a steep edge they take in its tail.", "The rest of the states lies in shells that aren't named, such as most elements' outer s, or in no orbital, as between the atoms. Most metals' empty p shells aren't projected on, so their neighbours' counts and shares take in part of that weight.", "The d shells of La and Sc are wide enough to take in part of the neighbours' states, so their weight in the filled states and at the Fermi level can be too high.", "The f shell of La is empty in the free atom, so its count is mixed in from other states, and its weight in the filled states and at the Fermi level depends much on the projection."], "values": {"filled_shells": {"La 5d": {"electrons_per_atom": 2.0, "centre_eV": null, "lower_mark_eV": null, "upper_mark_eV": -0.9}, "La 4f": {"electrons_per_atom": 0.2, "centre_eV": -1.61, "lower_mark_eV": -4.7, "upper_mark_eV": -0.6}, "Sc 3d": {"electrons_per_atom": 1.7, "centre_eV": null, "lower_mark_eV": null, "upper_mark_eV": -1.0}, "Ge 4s": {"electrons_per_atom": 1.4, "centre_eV": -8.01, "lower_mark_eV": -8.3, "upper_mark_eV": -7.1}, "Ge 4p": {"electrons_per_atom": 3.2, "centre_eV": -1.75, "lower_mark_eV": -3.1, "upper_mark_eV": -1.0}, "C 2p": {"electrons_per_atom": 3.3, "centre_eV": -2.28, "lower_mark_eV": -3.6, "upper_mark_eV": -1.3}}, "states_at_the_fermi_level_per_eV_per_atom": 0.087, "mean_states_per_eV_per_atom_in_ranges_from_the_fermi_level": {"−1.5 to 0 eV": 0.56, "−0.3 to 0 eV": 0.071, "0 to 0.3 eV": 0.31, "0 to 1.5 eV": 0.68}, "shares_at_the_fermi_level_percent": {"La 5d": 55, "Sc 3d": 24, "Ge 4p": 10, "La 4f": 4, "C 2p": 4, "the rest": 3}, "states_at_the_fermi_level_per_eV_per_atom_of_its_element": {"La 5d": 0.17, "La 4f": 0.013, "Sc 3d": 0.074, "Ge 4s": 0.001, "Ge 4p": 0.029, "C 2p": 0.021}}, "structure": {"cell": {"a": 4.491, "c": 16.03}, "sites": [["La", "4e", 0, 0, 0.1639], ["Sc", "4c", 0, 0.5, 0], ["Ge", "4e", 0, 0, 0.3753], ["C", "2a", 0, 0, 0]], "relaxed_in": "r²SCAN", "starting_structure": "a calculated one from the Alexandria database"}, "ground_state": {"method": "r²SCAN", "program": "our DFT code", "energy_above_hull_meV_per_atom": 0, "magnetic_order": "none"}, "notes_on_the_results": {"notes": ["Part of La 5d lies far down, among the s bands, which pull its lower mark down to −7.2 eV, and can pull its centre too, which comes out at −2.28 eV, so neither is given as a value.", "Part of Sc 3d lies far down, among the s bands, which pull its lower mark down to −6.9 eV, and can pull its centre too, which comes out at −2.20 eV, so neither is given as a value.", "Within 1.5 eV of the Fermi level the density of states, per eV and atom and averaged over about 0.1 eV, is highest (1.62) at the lower end of that range. Within 1.5 eV of the Fermi level it is lowest (0.062) at −0.05 eV."]}, "run_times": {"this_property": ["Our DFT code, r²SCAN single point with density of states (7 atoms, 8×8×8 k-mesh, 15×15×15 k-mesh for the density of states): 16 s on 16 vCPUs (AMD EPYC)."]}}